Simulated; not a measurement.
{"formula": "Ag2GeSeS2", "space_group": "Cmc2_1", "property": "infrared spectrum", "method": {"name": "r²SCAN, from the harmonic vibrations at Γ and the Born charges", "program": "dft", "known_error": "In our tests of r²SCAN on 200 measured infrared and Raman lines of 41 crystals, half of the frequencies were within 1.6% and nine in ten within 7%, soft ones worst, but no intensity was compared with a measurement."}, "notes": ["By symmetry, the optical modes are 8A2, seen in Raman spectra alone; and 9A1 + 7B1 + 9B2, seen in both Raman and infrared spectra.", "The lines are at their harmonic, transverse frequencies. Stability away from Γ wasn't calculated. Only some are described one by one, mostly the strongest. Intensities are areas, averaged over directions and for a mole of the formula as it's written. A relative one has the largest as 100, and is null where symmetry forbids the line. Brackets give the direction of the field that is absorbed. Only the main shares of the kinetic energy are given. A line with no motion named may still stretch bonds.", "The remaining notes are on the crystal's structure and ground state.", "r²SCAN puts Cu's and Ag's filled d levels too high, so such a compound's gap is typically 0.6 to 1.1 eV too narrow, and can close."], "caution": "Some of these results are doubtful; see the notes after them.", "structure": {"cell": {"a": 11.934, "b": 7.116, "c": 6.653}, "sites": [["Ag", "8b", 0.1677, 0.1425, 0], ["Ge", "4a", 0, 0.3343, 0.4588], ["Se", "4a", 0, 0.3472, 0.8301], ["S", "8b", 0.1555, 0.1912, 0.3757]], "relaxed_in": "r²SCAN", "starting_structure": "a calculated one, made by putting other elements into a structure from the Materials Project or the Crystallography Open Database and relaxing it with the learned potential PET-OMat"}, "values": {"infrared_active_lines": 25, "strongest_line_cm-1": null}, "ground_state": {"method": "r²SCAN", "program": "dft", "energy_above_hull_meV_per_atom": 8, "magnetic_order": "none"}, "notes_on_the_results": {"notes": ["The response to a field didn't converge with the k-points. The DFT code puts the error of ε∞ at 1. So the spectrum's numbers are only as calculated, and none but the number of lines counts as a value.", "Of the other modes, the infrared spectrum allows those at 30, 37, 48, 52, 52, 64, 83, 99, 101, 117, 140, 141, 197, 232, 236, 248 and 389 cm⁻¹, and forbids those at 28, 68, 119, 134, 220 and 230 cm⁻¹.", "The second strongest line, at 207 cm⁻¹, is 99% as strong as the strongest, so a small error could make them change places.", "The Born charges, as means over directions and each element's atoms, are 1.14 for Ag, 3.02 for Ge, −1.77 for Se and −1.76 for S.", "The highest longitudinal wave lies at 427 cm⁻¹."]}, "run_times": {"this_property": ["r²SCAN DFPT Γ-point phonons, permittivity and Born charges with their ground state (12 atoms, 96 k-points, 1,024-point k-mesh for the field's response in a reduced basis): 8.5 min on 16 vCPUs (AMD EPYC).", "r²SCAN DFPT permittivity and Born charges with their ground state (12 atoms, 300 k-points, 2,160-point k-mesh for the field's response in a reduced basis): 8.7 min on 16 vCPUs (AMD EPYC).", "Together these used 4.6 vCPU-hours."]}}